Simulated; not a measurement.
{"material": "amorphous Fe₃₉Co₃₄B₂₇", "nominal_atomic_percent": {"B": 27.0, "Co": 34.0, "Fe": 39.0}, "how_its_cells_were_made": "The learned potential PET-OMat-S 1.0 cooled 4 melts of about 100 atoms (starting temperature 2500 to 2800 K) at 70 to 78 K/ps, with its pressure corrected to DFT's, to 45% of their starting temperature, and then to 300 K in a few ps. VASP, in r²SCAN at one k-point, with collinear spin from a ferromagnetic start, then relaxed each glass's atoms and volume at 0 K. So fast a quench leaves more disorder than a real glass has, and the composition may really crystallise or unmix.", "cell": "Number 2 of 4. One cell's values scatter about the glass's.", "atoms_in_the_cell": {"B": 27, "Co": 35, "Fe": 40}, "structure": {"method": "A learned potential's quench, relaxed in r²SCAN by VASP.", "cubic_cell_side_angstrom": 9.98, "positions_angstrom": {"B": [[4.51, 6.05, 2.11], [2.07, 0.85, 9.15], [4.88, 9.45, 1.33], [7.86, 5.66, 4.63], [2.89, 4.44, 5.59], [9.26, 6.45, 5.57], [2.62, 3.91, 0.69], [1.73, 1.27, 6.06], [0.55, 0.63, 2.31], [5.65, 8.97, 8.59], [1.56, 6.98, 0.56], [3.18, 1.08, 3.43], [7.35, 8.61, 3.61], [7.28, 1.42, 4.22], [5.23, 8.19, 0.13], [7.1, 5.52, 9.02], [8.81, 5.34, 9.24], [4.63, 1.56, 5.99], [4.52, 8.37, 5.42], [8.92, 0.14, 1.54], [2.71, 5.79, 4.43], [9.53, 3.03, 7.52], [0.23, 7.82, 4.92], [8.34, 8.18, 7.75], [9.71, 3.09, 4.44], [8.52, 3.54, 1.48], [9.12, 9.68, 7.1]], "Co": [[1.62, 8.84, 9.57], [2.81, 4.72, 7.62], [1.35, 6.96, 3.46], [4.01, 6.26, 6.03], [9.0, 4.42, 5.78], [8.26, 8.35, 5.63], [6.93, 0.27, 2.57], [4.76, 9.8, 7.04], [1.1, 1.59, 4.03], [7.88, 1.69, 0.7], [6.64, 9.78, 0.19], [2.97, 2.81, 2.53], [8.22, 1.61, 8.36], [6.56, 1.75, 6.32], [5.41, 5.58, 8.01], [7.05, 7.58, 9.21], [6.39, 5.48, 3.04], [0.17, 7.78, 7.08], [6.74, 3.14, 2.39], [2.58, 5.38, 2.17], [7.13, 9.74, 7.57], [5.7, 1.7, 8.63], [6.3, 5.28, 5.8], [0.42, 1.18, 0.37], [8.84, 4.47, 3.21], [0.54, 8.58, 1.62], [0.57, 9.69, 5.64], [1.27, 5.81, 5.85], [9.21, 3.42, 9.58], [3.26, 2.12, 0.17], [9.64, 7.14, 9.52], [1.16, 5.1, 9.9], [3.12, 2.53, 5.0], [8.23, 8.17, 1.45], [4.08, 7.62, 8.45]], "Fe": [[0.75, 3.19, 1.65], [7.83, 5.65, 1.08], [5.19, 1.54, 1.36], [4.44, 4.48, 4.0], [9.03, 9.45, 9.35], [7.38, 3.77, 7.54], [6.24, 9.76, 5.08], [8.88, 1.94, 2.93], [8.74, 7.05, 3.47], [1.85, 9.23, 3.49], [4.46, 3.72, 9.06], [3.9, 7.19, 3.64], [1.14, 3.23, 6.21], [6.76, 3.64, 9.95], [6.16, 7.27, 4.55], [1.4, 4.23, 3.95], [3.22, 1.85, 7.54], [2.61, 0.32, 1.52], [3.99, 9.93, 9.43], [0.16, 5.04, 7.78], [4.68, 4.05, 1.52], [0.53, 1.11, 7.75], [8.05, 6.24, 7.33], [1.92, 6.86, 8.2], [2.36, 7.89, 5.62], [6.04, 7.67, 6.86], [2.33, 9.48, 7.47], [6.01, 7.76, 2.09], [5.6, 6.06, 0.39], [3.37, 5.77, 9.9], [9.21, 9.59, 3.64], [5.18, 1.9, 3.97], [4.8, 3.6, 6.5], [4.53, 9.44, 3.31], [8.93, 1.59, 5.74], [7.12, 3.44, 4.7], [3.25, 0.14, 5.27], [0.09, 5.93, 1.8], [3.35, 7.89, 1.27], [1.47, 3.03, 8.84]]}}, "density": {"method": "The volume that VASP's r²SCAN gave after the learned potential's quench.", "known_error": "Against 31 measured amorphous metals it was 3% high on average, and its root-mean-square error in a change was 9%.", "g_per_cm3": 7.66}}